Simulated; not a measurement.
{"formula": "Yb4As2O", "space_group": "I4/mmm", "property": "electric field gradients and quadrupole couplings", "method": {"name": "r²SCAN", "program": "dft", "known_error": "In our tests on 74 crystals, 83 quadrupole couplings of various elements lay typically 10% from the measured ones, and within 25% four times in five, though small ones can be far off."}, "notes": ["The gradients are for atoms at rest. Vzz is the tensor's principal value of largest size. A coupling is the size of eQVzz/h, for the isotope's tabulated quadrupole moment Q (Stone, IAEA, INDC(NDS)-0833, 2021). A site's number counts its element's sites in the structure's order.", "Spin–orbit coupling is left out, which can move the gradients at and beside Yb. In our tests it moved some heavy elements' by next to nothing, and Bi's in Bi₂Se₃ by over half.", "The remaining notes are on the crystal's structure and ground state.", "r²SCAN binds trivalent Yb too weakly, by about 0.6 eV for each Yb atom beyond its usual error, and divalent YbCl₂ by 0.4, in our tests against measurement."], "caution": "Some of these results are doubtful; see the notes after them.", "structure": {"cell": {"a": 4.504, "c": 15.134}, "sites": [["Yb", "4c", 0, 0.5, 0], ["Yb", "4e", 0, 0, 0.1717], ["As", "4e", 0, 0, 0.3644], ["O", "2a", 0, 0, 0]], "relaxed_in": "r²SCAN", "starting_structure": "a calculated one from the Materials Project"}, "values": {"sites": {"Yb1": {"Vzz_1e21_V_per_m2": null}, "Yb2": {"Vzz_1e21_V_per_m2": null}, "As": {"Vzz_1e21_V_per_m2": -5.55, "asymmetry": 0.0, "Vzz_axis": "along c (towards a neighbouring Yb)", "isotope": "75As", "quadrupole_coupling_size_MHz": 41.7, "highest_NQR_line_MHz": 20.9}, "O": {"Vzz_1e21_V_per_m2": 3.85, "asymmetry": 0.0, "isotope": "17O", "quadrupole_coupling_size_MHz": 2.38, "highest_NQR_line_MHz": 0.714}}}, "ground_state": {"method": "r²SCAN", "program": "dft", "energy_above_hull_meV_per_atom": 22, "magnetic_order": "none"}, "notes_on_the_results": {"notes": ["In 10²¹ V/m², Vzz comes out as −32.3 (asymmetry 0.06) at Yb1 and −10.4 (asymmetry 0.00) at Yb2. That isn't given as a value, since the f shell may be partly filled, and this calculation can't be relied on for which of its orbitals are filled.", "By Löwdin's projections, As's p orbital along the axis of Vzz holds 1.33 electrons, and the two across it 1.27 each on average. These counts move charge from anions to cations, so they compare only between sites with like neighbours, and to about 0.03 electron. In our tests an imbalance of under 0.2 electron followed the gradient poorly.", "At O, a coarser mesh of k-points may change the gradient by up to a quarter, or by 0.04 × 10²¹ V/m² where it is small.", "The remaining notes are on the crystal's structure and ground state.", "r²SCAN puts ytterbium's filled 4f states too high, which often closes a gap. In that functional the crystal's electrons nearly fill whole bands, so the real one may well be a semiconductor.", "Spin–orbit coupling takes the ground state's density of states at the Fermi level from 0.14 to 1.02 per eV per atom. So large a change may come from a sharp peak, and is then unreliable."]}, "run_times": {"this_property": ["r²SCAN single point with electric field gradients (7 atoms, 2,700 k-points): 24 s on 16 vCPUs (AMD EPYC).", "r²SCAN single point with electric field gradients (7 atoms, 1,200 k-points): 44 s on 4 vCPUs (AMD EPYC).", "r²SCAN single point (7 atoms, 576 k-points): 33 s on 4 vCPUs (AMD EPYC).", "Together these used 12 vCPU-minutes."]}}